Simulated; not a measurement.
{"formula": "KCaP3O9", "space_group": "Pnma", "property": "effective masses", "method": {"name": "r²SCAN without spin–orbit coupling or phonons, as the bare bands' conductivity masses, averaged over each edge's carriers at 300 K", "program": "The DFT code and BoltzTraP2 26.3.1", "known_error": "We have no test on bands as narrow as its holes', whose masses depend strongly on the functional, and whose real carriers often hop as small polarons, while in our tests the electrons' masses of 12 semiconductors were 8% off HSE06's."}, "notes": ["A carrier's mass is the harmonic mean over directions.", "The distance to the next band is the least at one k-point, among the states within 0.1 eV of the edge.", "Values are capped at 50 mₑ. A heavier mass is only rough, and the interpolation's noise can make it far too light.", "Coordinates of k are in the reciprocal axes of the conventional cell.", "The remaining notes are on the crystal's structure and ground state.", "The gap in r²SCAN is typically 20 to 30% too narrow, by our tests."], "structure": {"cell": {"a": 9.668, "b": 7.599, "c": 12.377}, "sites": [["K", "4c", 0.0805, 0.25, 0.0812], ["Ca", "4c", 0.4791, 0.25, 0.7168], ["P", "4c", 0.1979, 0.25, 0.5364], ["P", "8d", 0.2476, 0.5543, 0.8473], ["O", "4c", 0.0942, 0.25, 0.6235], ["O", "4c", 0.3054, 0.25, 0.3164], ["O", "4c", 0.3493, 0.25, 0.5597], ["O", "8d", 0.121, 0.049, 0.8738], ["O", "8d", 0.1564, 0.5077, 0.2618], ["O", "8d", 0.1652, 0.0874, 0.456]], "relaxed_in": "r²SCAN", "starting_structure": "a calculated one from the Materials Cloud three-dimensional crystals database, as copied in the data set Massive Atomic Diversity"}, "values": {"electron_mass_mₑ": 0.59, "electron_masses_by_direction_mₑ": {"along b": 0.56, "along c": 0.58, "along a": 0.62}, "electron_density_of_states_mass_mₑ": 0.58, "effective_density_of_conduction_states_at_300_K_per_cm3": 1.1e+19, "conduction_bottom_at": "Γ", "distance_to_the_next_conduction_band_eV": 0.78, "hole_mass_mₑ": 11, "hole_masses_by_direction_mₑ": {"along b": 4.3, "along c": 46, "along a": "over 50"}, "hole_density_of_states_mass_mₑ": 20, "effective_density_of_valence_states_at_300_K_per_cm3": 2.2e+21, "valence_top_at": "near k = (0.33, 0.5, 0.5)", "distance_to_the_next_valence_band_eV": 0.0}, "ground_state": {"method": "r²SCAN", "program": "dft", "energy_above_hull_meV_per_atom": 6, "magnetic_order": "none"}, "notes_on_the_results": {"notes": ["Holes, whose edge lies at a point near k = (0.33, 0.5, 0.5): 4.35 mₑ along b, 45.9 along c and 51 along a, with a harmonic mean of 11.0. Their density-of-states mass, with all bands and valleys, is 19.7 mₑ. Two bands meet at the edge, to within 5 meV.", "The remaining notes are on the crystal's structure and ground state.", "Another structure of this formula, a measured one (COD 2203237) in space group P-6c2, lies 5 meV per atom below the crystal."]}, "run_times": {"this_property": ["r²SCAN single point with band energies, 7 runs (56 atoms, 12 k-points): from 10 s (bands at 1 k-point) to 2.9 min (bands at 320 k-points) on 16 vCPUs (Intel Xeon), summing to 9.8 min.", "BoltzTraP2, band interpolation and Boltzmann transport (56 atoms, 20 bands, 329 irreducible k-points): 8 s on 4 vCPUs (AMD EPYC).", "Together these used 2.6 vCPU-hours."]}}